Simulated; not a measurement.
{"reaction": "[Cu(C₆H₄NO₂)(H₂O)₄]⁺ + e⁻ ⇌ [Cu(C₆H₄NO₂)(H₂O)] + 3 H₂O", "what": "Reduction of Cu(II) with 1 × picolinate, at a net charge of +1, to Cu(I), with no proton", "ligand": {"name": "picolinate", "as_a_neutral_molecule": "C₆H₅NO₂", "SMILES_without_its_movable_protons,_and_with_its_donors_numbered": "[n:1]1ccccc1C([O-:2])=[O:3]"}, "about": "An equilibrium in water at 25 °C and infinite dilution, of the sort that decides what wet etches, cleans and polishes dissolve and keep in solution. A complex here has one central atom, and is given in its lowest form found, with whatever number of bound waters that has. Ions and ligands are crossed to fill series, so many of these species would really precipitate, polymerise or react further, or form too slowly to be seen, and none of that is considered.", "series": ["Reduction of M(II) with 1 × picolinate, at a net charge of +1, to M(I), with no proton", "Reduction of Cu(II) with 1 × L, at a net charge of +1, to Cu(I), with no proton", "Reduction of Cu(II) with n × picolinate, at a net charge of +2 − n, to Cu(I), with no proton", "Reduction of Cu(II) with 1 × picolinate, at a net charge of q, to Cu(I), with no proton"], "method": {"solvent": "There are two models of the water, both inside a continuum. The fuller one gives each solute 12 explicit outer waters, beyond any that are bound to its centre. The other has no outer waters. The continuum has no hydrogen bonds, and hydrates small or highly charged ions too weakly, so without outer waters a reaction that neutralises charge is often too favourable by many powers of ten.", "structures": "The learned potential OrbMol-v2, with a cheap continuum and corrections from DFT, searched the number of bound waters, the donors, the protons' places, the shape and the conformation. The lowest forms were then relaxed in B3LYP-D4 by PySCF, in C-PCM water with SMD's radii, with def2-SVP on H to F, def2-TZVP on heavier atoms (less the main groups' f functions), and diffuse functions on N, chalcogens and halogens. They were ranked by their free energy in ωB97M-V, the main method, less 8 kJ/mol for each bound water, which is our estimate of its gain from outer waters. The lowest was given outer waters, as were any close second and any likely form with one or two more bound waters, which may last only among outer ones. The lowest of those was then taken, by that method and the potential's vibrations, or by DFT's own where those were in doubt. It's used in every method. The model with no outer waters uses the form from which that cluster was begun, which needn't be its own lowest. Except under its clusters, a species is described below as it is with no outer waters.", "outer_waters": "The learned potential searched about 250 arrangements of the outer waters on that form, and B3LYP-D4 relaxed the whole of the likeliest cluster in which the solute keeps its protons and ligands. Its vibrations are from one-sided differences of DFT's forces, less the potential's estimate of their anharmonic error. A solute X has the chemical potential of X(H₂O)₁₂, less that of (H₂O)₁₂ at a twelfth of the liquid's concentration. One minimum so stands for the liquid's many arrangements. Bound waters may come off as it relaxes, which leaves more than 12 outer ones, and those further ones are subtracted at water's own chemical potential. The solute's conformation isn't searched again among the waters, so it may keep an inner hydrogen bond that they would really open. A free ligand, or an ion with only water's ligands, usually has the mean of two or three independent searches. Any CCSD(T) value with outer waters is ωB97M-V's, plus what CCSD(T) changes in the reaction without them, in which each proton is for this counted as H₃O⁺ less H₂O. There is none if a species has another form among the waters.", "free_energies": "All methods share the terms for nuclear motion: a rigid rotor with B3LYP-D4's unscaled harmonic vibrations, from differences of its forces, with Grimme's free-rotor entropy for modes under about 100 cm⁻¹. Small imaginary wavenumbers, which waters' nearly free turns often give, count as real. The terms include the spin's multiplicity and the symmetry number, which for a complex and its clusters is that of its donors on the nearest ideal polyhedron, halved if it's chiral and its ligand isn't. A linear complex has the whole molecule's, if that is larger. Other forms, conformers and orbital degeneracy aren't counted. Solutes are at 1 mol/L, and water is the pure liquid.", "energies": "Final energies are single points by PySCF, in the def2-TZVPD basis with density fitting, in SMD's continuum of water at 25 °C, with SMD18's radii for Br and I and at least 2 Å for each metal. Elements past Kr have def2's scalar-relativistic core potentials, and there is no other relativity, no spin–orbit coupling and no counterpoise correction. The second continuum is C-PCM, with 1.2 times the van der Waals radii (1.32 Å for H, and at least 2.4 Å for metals) and no surface tensions. The values in a vacuum are on the same structures. There most ions with two or more negative charges don't bind their last electrons, which only the basis holds in. Open shells are unrestricted. Several fillings of the centre's open shell were tried where its levels lie close.", "water": "With outer waters, a water molecule's chemical potential is the step from (H₂O)₁₂ to (H₂O)₁₃, by the means of about 16 searches of each. Without them, it's that of one molecule in the continuum, at 55.34 mol/L.", "protons": "With outer waters, the proton's chemical potential is calculated, as the step from (H₂O)₁₂ to H⁺(H₂O)₁₂. Without them it isn't calculated: its hydration free energy is −1112.5 kJ/mol, which Tissandier and colleagues derived from measurements (as given by Kelly, Cramer and Truhlar, J. Phys. Chem. B 111, 408).", "electrons": "The electron is at the standard hydrogen electrode, with H₂ gas at 1 bar calculated in the same method.", "properties": "Charges, spins and Wiberg's bond orders are of ωB97M-V's orbitals in SMD, in intrinsic atomic orbitals that are built on the free atoms' Hartree–Fock orbitals. The frontier levels are that calculation's too, where the lowest empty one is often a diffuse state, and the dipole is about the centre of mass.", "tests": "Of 464 species that were searched again with twice the starts, 13 came out over 14 kJ/mol lower with outer waters, which is 2.5 powers of ten in a constant, and 13 as much higher. The largest fall was 25 kJ/mol. Of 925 searches of outer waters on ions that had several, 1 ended over 25 kJ/mol above their middle one, or the lower of two. Such a stray is left out, but wouldn't be noticed in a complex with a ligand, which nearly always has only one. In 189 reactions with no outer waters, ωB97M-V/def2-QZVPPD was 2.9 kJ/mol from the main method on average (4.2% of their free energies' mean size). In 189 reactions with no outer waters, ωB97M-V by Psi4 was 0.9 kJ/mol from the main method on average (1.3% of their free energies' mean size).", "runs": "The runs below include those on rival forms, whose warnings needn't apply to the forms that are used."}, "doubts": ["Some of these results are doubtful; see the notes after them."], "results": [{"model": "with 12 outer waters", "equation": "[Cu(C₆H₄NO₂)(H₂O)₄]⁺ + e⁻ ⇌ [Cu(C₆H₄NO₂)(H₂O)] + 3 H₂O", "known_error": "Against 76 potentials that were measured, or follow from measured constants, ωB97M-V's values with 12 outer waters were 0.20 V off on average (34% of their mean size), with a mean error of +0.12. The other methods' average misses were: PBE0-D3(BJ) 0.19, r²SCAN-D4 0.31, CCSD(T) 0.08 (on 12). Between like-charged cases that differ only in the ion or the ligand, the 104 changes were off by 35% of their measured mean size, and 96% of the 83 of 0.2 V or more had the right sign. Within one oxidation state, the 46 changes were off by 14% of their measured mean size, and 100% of the 35 of 0.2 V or more had the right sign. The check of ωB97M-V, whose marks were 0.3 V, 50% and 85%, was passed. For the 4 with this case's charges, the mean error was +0.19. For the 12 with this ion, the mean error was −0.09, with a standard deviation of 0.09. Too few have this ligand to give an error for those.", "scatter": "Independent searches of one solute's outer waters scatter by about 6 kJ/mol, which here is a standard deviation of about 0.08 in the value.", "standard potential against the hydrogen electrode, in V": {"ωB97M-V": -0.05, "PBE0-D3(BJ)": 0.16, "r²SCAN-D4": -0.08}, "agreement": "The 3 methods differ in sign, and span 0.24. They share the structures and the model of the water, whose errors aren't in that spread."}, {"model": "with no outer waters", "equation": "[Cu(C₆H₄NO₂)(H₂O)₄]⁺ + e⁻ ⇌ [Cu(C₆H₄NO₂)(H₂O)] + 3 H₂O", "known_error": "Against 76 potentials that were measured, or follow from measured constants, ωB97M-V's values with no outer waters were 0.47 V off on average (83% of their mean size), with a mean error of +0.43. The other methods' average misses were: PBE0-D3(BJ) 0.36, r²SCAN-D4 0.27, LC-ωPBE-D3(BJ) 0.44, CCSD(T) 0.29 (on 12). Between like-charged cases that differ only in the ion or the ligand, the 104 changes were off by 29% of their measured mean size, and 99% of the 83 of 0.2 V or more had the right sign. Within one oxidation state, the 46 changes were off by 18% of their measured mean size, and 100% of the 35 of 0.2 V or more had the right sign. The check of ωB97M-V, whose marks were 0.3 V, 50% and 85%, was missed. For the 4 with this case's charges, the mean error was +0.48. For the 12 with this ion, the mean error was +0.38, with a standard deviation of 0.18. Too few have this ligand to give an error for those.", "standard potential against the hydrogen electrode, in V": {"ωB97M-V": 0.41, "PBE0-D3(BJ)": 0.23, "r²SCAN-D4": 0.01, "LC-ωPBE-D3(BJ)": 0.48}, "agreement": "The 4 methods agree in sign, and span 0.47, or 115% of ωB97M-V's value. They share the structures and the model of the water, whose errors aren't in that spread.", "in_another_continuum": {"ωB97M-V in C-PCM": 0.4}}], "free_energy's_parts_kJ_per_mol, with H₂ as the reductant": {"ωB97M-V energy in a vacuum": 1008.1, "ωB97M-V SMD solvation": 164.8, "the protons' cited hydration": -1112.5, "B3LYP-D4 nuclear motion, with spin and symmetry": -100.0, "total with no outer waters": -39.6, "ωB97M-V change to the model with outer waters": 44.0, "total with 12 outer waters": 4.4}, "species": [{"species": "[Cu(C₆H₄NO₂)(H₂O)₄]⁺", "spin": "doublet", "spins_tried": ["doublet"], "ωB97M-V_⟨S²⟩": 0.752, "coordination_number": 6, "shape": "octahedral", "opposite_each_other": ["H₂O and H₂O", "H₂O and carboxyl O of C₆H₄NO₂", "H₂O and ring N of C₆H₄NO₂"], "bonds_to_the_centre": [{"donor": "carboxyl O of C₆H₄NO₂", "B3LYP-D4_lengths_Å": [1.974], "ωB97M-V_bond_orders": [0.23]}, {"donor": "ring N of C₆H₄NO₂", "B3LYP-D4_lengths_Å": [1.995], "ωB97M-V_bond_orders": [0.24]}, {"donor": "H₂O", "B3LYP-D4_lengths_Å": [2.036, 2.055, 2.393, 2.401], "ωB97M-V_bond_orders": [0.16, 0.15, 0.06, 0.06]}], "ωB97M-V_charges_e": {"Cu": 1.42, "C₆H₄NO₂": -0.68, "H₂O, on average": 0.07}, "ωB97M-V_spin_on_the_centre": 0.75, "most_positive_proton": {"on": "O", "ωB97M-V_charge_e": 0.439, "B3LYP-D4_bond_length_Å": 0.972}, "ωB97M-V_levels_eV": {"highest filled": -10.132, "lowest empty": -0.564}, "ωB97M-V_dipole_D": 20.86, "ωB97M-V_SMD_solvation_energy_kJ_per_mol": -385.8, "B3LYP-D4_zero_point_energy_kJ_per_mol": 498.3, "symmetry_number": 1, "searched": {"relaxations by the learned potential": 220, "constitutions ranked by DFT": 32, "forms that DFT began to relax": 9}, "other_forms": [{"form": "[Cu(C₆H₄NO₂)(H₂O)₃]⁺", "spin": "doublet", "shape": "square pyramidal", "donors": {"ring N of C₆H₄NO₂": 1, "carboxyl O of C₆H₄NO₂": 1, "H₂O": 3}, "free_energy_above_it_with_no_outer_waters_kJ_per_mol": {"ωB97M-V": -2.4, "PBE0-D3(BJ)": -5.2, "r²SCAN-D4": -3.4, "LC-ωPBE-D3(BJ)": -7.3}}, {"form": "[Cu(C₆H₄NO₂)(H₂O)₂]⁺", "spin": "doublet", "shape": "square planar", "donors": {"ring N of C₆H₄NO₂": 1, "carboxyl O of C₆H₄NO₂": 1, "H₂O": 2}, "free_energy_above_it_with_no_outer_waters_kJ_per_mol": {"ωB97M-V": 12.0, "PBE0-D3(BJ)": 6.3, "r²SCAN-D4": 11.2, "LC-ωPBE-D3(BJ)": 2.8}}], "B3LYP-D4_harmonic_wavenumbers_cm⁻¹": "69i 49i 43 44 66 72 76 102 110 120 123 144 156 159 163 175 196 201 259 264 276 282 349 352 361 371 430 452 461 479 498 547 627 644 666 707 717 776 845 855 934 1010 1051 1052 1065 1111 1152 1196 1297 1340 1390 1471 1507 1570 1575 1576 1580 1630 1650 1668 3207 3221 3230 3232 3736 3739 3763 3766 3813 3814 3842 3844", "B3LYP-D4_atoms_Å": "Cu 0.000 0.000 0.000; N -1.228 -0.138 -1.566; C -1.091 0.446 -2.760; C -2.040 0.261 -3.769; C -3.146 -0.549 -3.515; C -3.277 -1.154 -2.261; C -2.292 -0.923 -1.307; C -2.324 -1.521 0.084; O -1.328 -1.199 0.834; O -3.254 -2.256 0.431; H -0.208 1.070 -2.905; H -1.902 0.751 -4.734; H -3.903 -0.711 -4.286; H -4.125 -1.795 -2.018; O 1.370 1.238 -0.901; O 1.336 -1.803 -0.832; O -1.103 2.005 0.729; O 1.106 -0.025 1.709; H 1.565 0.811 1.897; H 1.357 2.135 -0.528; H 2.214 -1.869 -0.425; H -1.360 2.556 -0.027; H -0.576 2.593 1.292; H 1.515 -1.702 -1.780; H 2.285 0.926 -0.796; H 0.571 -0.214 2.498", "forms_compared_with_outer_waters": {"about": "Each is from its own search, and as DFT left it. Their free energies are by ωB97M-V and the learned potential's vibrations, and are unsure by about 10 kJ/mol. ", "forms": [{"form": "[Cu(C₆H₄NO₂)(H₂O)₄]⁺", "spin": "doublet", "shape": "octahedral", "donors": {"ring N of C₆H₄NO₂": 1, "carboxyl O of C₆H₄NO₂": 1, "H₂O": 4}, "free_energy_kJ_per_mol": 0}, {"form": "[Cu(C₆H₄NO₂)(H₂O)₃]⁺", "spin": "doublet", "shape": "square pyramidal", "donors": {"ring N of C₆H₄NO₂": 1, "carboxyl O of C₆H₄NO₂": 1, "H₂O": 3}, "free_energy_kJ_per_mol": 2}]}, "its_clusters_with_outer_waters": [{"hydrogen_bonds_given_to_the_outer_waters": 8, "hydrogen_bonds_taken_from_them": 4, "ωB97M-V_charge_on_them_e": 0.34, "B3LYP-D4_bonds_to_the_centre_Å": {"carboxyl O of C₆H₄NO₂": [2.002], "ring N of C₆H₄NO₂": [2.01], "H₂O": [2.016, 2.021, 2.408, 2.499]}, "ωB97M-V_chemical_potential_less_that_with_no_outer_waters_kJ_per_mol": -13.6}], "the_first_cluster's_B3LYP-D4_atoms_Å": "Cu 0.000 0.000 0.000; N -0.743 -0.680 -1.739; C -0.615 -0.117 -2.944; C -1.191 -0.691 -4.079; C -1.916 -1.874 -3.945; C -2.043 -2.455 -2.679; C -1.437 -1.825 -1.597; C -1.481 -2.376 -0.194; O -0.866 -1.670 0.687; O -2.060 -3.446 0.044; H -0.041 0.809 -2.993; H -1.066 -0.207 -5.049; H -2.379 -2.344 -4.815; H -2.595 -3.381 -2.525; O 0.759 1.677 -0.822; O 2.093 -1.288 -0.454; O -1.974 1.308 0.438; O 0.759 0.425 1.824; H 0.973 1.366 2.043; H 0.509 2.481 -0.303; H 2.448 -1.474 0.439; H -1.593 2.189 0.622; H -2.386 1.013 1.281; H 1.850 -2.176 -0.824; H 1.746 1.629 -0.908; H 0.176 0.115 2.574; O 3.318 0.998 -1.248; H 3.011 0.083 -1.028; H 3.994 1.205 -0.585; O 0.189 -5.020 0.890; H 0.397 -4.446 1.658; H -0.699 -4.706 0.629; O -0.692 -0.469 3.881; H -0.456 -1.413 3.773; H -1.616 -0.352 3.554; O -0.185 1.972 5.020; H 0.130 2.005 5.936; H -0.263 1.018 4.787; O 1.166 2.911 2.857; H 0.763 2.671 3.729; H 2.060 3.234 3.042; O 2.696 -1.481 2.272; H 2.163 -0.654 2.255; H 3.511 -1.272 2.752; O -0.340 3.607 0.726; H -0.412 4.550 0.518; H 0.186 3.539 1.559; O -2.766 2.719 4.339; H -2.716 3.500 3.766; H -1.839 2.557 4.633; O 1.385 -3.752 -1.330; H 2.173 -4.270 -1.605; H 1.016 -4.227 -0.551; O 0.332 -2.917 2.826; H -0.137 -2.494 2.068; H 1.238 -2.548 2.765; O -3.047 0.449 2.865; H -3.938 0.073 2.910; H -3.068 1.280 3.407; O 3.630 -5.206 -2.151; H 4.409 -5.008 -1.607; H 3.898 -4.964 -3.052"}, {"species": "[Cu(C₆H₄NO₂)(H₂O)]", "spin": "singlet", "coordination_number": 3, "shape": "distorted T-shaped", "opposite_each_other": ["H₂O and ring N of C₆H₄NO₂"], "bonds_to_the_centre": [{"donor": "ring N of C₆H₄NO₂", "B3LYP-D4_lengths_Å": [1.947], "ωB97M-V_bond_orders": [0.23]}, {"donor": "carboxyl O of C₆H₄NO₂", "B3LYP-D4_lengths_Å": [2.222], "ωB97M-V_bond_orders": [0.07]}, {"donor": "H₂O", "B3LYP-D4_lengths_Å": [1.959], "ωB97M-V_bond_orders": [0.18]}], "ωB97M-V_charges_e": {"Cu": 0.73, "C₆H₄NO₂": -0.83, "H₂O": 0.1}, "most_positive_proton": {"on": "O", "ωB97M-V_charge_e": 0.442, "B3LYP-D4_bond_length_Å": 0.972}, "ωB97M-V_levels_eV": {"highest filled": -8.506, "lowest empty": 0.324}, "ωB97M-V_dipole_D": 14.61, "ωB97M-V_SMD_solvation_energy_kJ_per_mol": -128.6, "B3LYP-D4_zero_point_energy_kJ_per_mol": 307.8, "symmetry_number": 1, "searched": {"relaxations by the learned potential": 220, "constitutions ranked by DFT": 22, "forms that DFT began to relax": 9}, "other_forms": [{"form": "[Cu(C₆H₄NO₂)(H₂O)₃]", "spin": "singlet", "shape": "tetrahedral", "donors": {"ring N of C₆H₄NO₂": 1, "H₂O": 3}, "free_energy_above_it_with_no_outer_waters_kJ_per_mol": {"ωB97M-V": 32.7, "PBE0-D3(BJ)": 33.0, "r²SCAN-D4": 26.7, "LC-ωPBE-D3(BJ)": 38.6}}], "B3LYP-D4_harmonic_wavenumbers_cm⁻¹": "117i 55 64 69 124 157 176 207 276 390 410 426 430 457 528 585 664 707 710 772 841 851 930 1002 1047 1048 1069 1106 1149 1192 1298 1330 1402 1463 1499 1583 1607 1630 1656 3204 3214 3225 3235 3745 3814", "B3LYP-D4_atoms_Å": "Cu 0.000 0.000 0.000; N -0.294 -1.882 0.406; C -0.902 -2.762 -0.407; C -1.084 -4.098 -0.051; C -0.618 -4.530 1.190; C 0.015 -3.612 2.032; C 0.162 -2.291 1.611; C 0.845 -1.244 2.491; O 1.273 -1.613 3.606; O 0.928 -0.071 2.018; H -1.252 -2.382 -1.369; H -1.584 -4.778 -0.742; H -0.744 -5.569 1.501; H 0.394 -3.908 3.009; O 0.118 1.764 -0.844; H 0.048 2.518 -0.235; H -0.513 1.943 -1.560", "forms_compared_with_outer_waters": {"about": "Each is from its own search, and as DFT left it. Their free energies are by ωB97M-V and the learned potential's vibrations, and are unsure by about 10 kJ/mol. ", "forms": [{"form": "[Cu(C₆H₄NO₂)(H₂O)]", "spin": "singlet", "shape": "T-shaped", "donors": {"ring N of C₆H₄NO₂": 1, "carboxyl O of C₆H₄NO₂": 1, "H₂O": 1}, "free_energy_kJ_per_mol": 0}, {"form": "[Cu(C₆H₄NO₂)(H₂O)₂]", "spin": "singlet", "shape": "tetrahedral", "donors": {"ring N of C₆H₄NO₂": 1, "carboxyl O of C₆H₄NO₂": 1, "H₂O": 2}, "free_energy_kJ_per_mol": 11}]}, "its_clusters_with_outer_waters": [{"hydrogen_bonds_given_to_the_outer_waters": 2, "hydrogen_bonds_taken_from_them": 4, "ωB97M-V_charge_on_them_e": -0.08, "B3LYP-D4_bonds_to_the_centre_Å": {"ring N of C₆H₄NO₂": [1.938], "carboxyl O of C₆H₄NO₂": [2.276], "H₂O": [1.933]}, "ωB97M-V_chemical_potential_less_that_with_no_outer_waters_kJ_per_mol": -3.8}], "the_first_cluster's_B3LYP-D4_atoms_Å": "Cu 0.000 0.000 0.000; N 0.112 -1.882 0.449; C 0.151 -2.865 -0.466; C 0.188 -4.213 -0.107; C 0.182 -4.549 1.246; C 0.140 -3.525 2.195; C 0.107 -2.200 1.764; C 0.068 -1.049 2.757; O 0.016 -1.323 3.975; O 0.096 0.125 2.271; H 0.150 -2.561 -1.514; H 0.221 -4.977 -0.886; H 0.210 -5.594 1.561; H 0.134 -3.741 3.262; O -0.175 1.790 -0.709; H -1.087 2.154 -0.545; H 0.081 1.927 -1.666; O -0.035 4.099 3.539; H -0.664 3.453 3.132; H 0.205 4.719 2.811; O -0.052 0.808 5.668; H 0.567 1.454 5.292; H -0.016 0.042 5.037; O -3.414 -0.158 -0.535; H -3.174 0.774 -0.340; H -2.762 -0.443 -1.192; O -2.519 2.036 5.279; H -2.324 2.980 5.480; H -1.675 1.570 5.490; O -1.743 4.724 5.585; H -1.245 4.895 6.398; H -1.058 4.617 4.879; O 0.890 2.108 -3.112; H 1.779 2.359 -2.753; H 0.593 2.878 -3.621; O 1.882 3.202 0.496; H 2.024 2.780 1.378; H 1.097 2.733 0.129; O 1.903 2.102 3.053; H 1.309 2.823 3.359; H 1.290 1.361 2.853; O -1.741 2.132 2.642; H -2.164 2.050 3.532; H -1.115 1.373 2.576; O 3.253 2.653 -1.830; H 2.891 2.883 -0.940; H 3.747 3.437 -2.115; O -2.616 2.444 0.129; H -2.414 2.411 1.102; H -3.098 3.269 -0.030; O 0.736 5.565 1.311; H 1.213 4.774 0.952; H 1.424 6.231 1.459"}], "notes_on_the_results": {"doubts": ["[Cu(C₆H₄NO₂)(H₂O)]: It has an imaginary wavenumber of 117i cm⁻¹, which was counted as real, so it may not be a minimum."]}, "run_times": ["a search by a learned potential (OrbMol-v2, with a cheap continuum), with single points and forces by B3LYP-D4 in C-PCM water in PySCF, 2 runs (23 to 29 atoms): 705 to 1,113 s each on 16 vCPUs (AMD EPYC).", "relaxation of the likeliest forms by B3LYP-D4 in C-PCM water, in PySCF (29 atoms): 1,095 s on 16 vCPUs (AMD EPYC).", "a search by a learned potential (OrbMol-v2, with a cheap continuum), with single points by B3LYP-D4 in C-PCM water in PySCF (3 atoms): 18 s on 8 vCPUs (AMD EPYC).", "relaxation of the likeliest forms by B3LYP-D4 in C-PCM water, in PySCF (3 atoms): 17 s on 4 vCPUs (AMD EPYC).", "vibrations by B3LYP-D4 in C-PCM water, in PySCF, 2 runs (2 to 3 atoms): 5 to 7 s each on 4 vCPUs (AMD EPYC).", "def2-TZVPD single points in PySCF, in four functionals in SMD water, and in ωB97M-V also in C-PCM and a vacuum, 7 runs (2 to 23 atoms): 5 to 2,011 s each on 4 vCPUs (AMD EPYC).", "def2-TZVPD single points in PySCF, in four functionals in SMD water, and in ωB97M-V also in C-PCM and a vacuum (26 atoms): 1,118 s on 8 vCPUs (AMD EPYC).", "vibrations by B3LYP-D4 in C-PCM water, in PySCF, 5 runs (17 to 26 atoms): 270 to 1,392 s each on 16 vCPUs (AMD EPYC).", "a search of outer waters by a learned potential (OrbMol-v2, with a cheap continuum), 4 runs (53 to 62 atoms): 1,196 to 1,662 s each on 32 vCPUs (AMD EPYC).", "relaxation with outer waters by B3LYP-D4 in C-PCM water, in PySCF, 2 runs (59 to 62 atoms): 1,242 to 1,355 s each on 32 vCPUs (AMD EPYC, Intel Xeon).", "def2-TZVPD single points in PySCF, in three functionals in SMD water, 4 runs (53 to 62 atoms): 1,127 to 1,988 s each on 32 vCPUs (AMD EPYC).", "vibrations with outer waters by B3LYP-D4 in C-PCM water, in PySCF, 7 runs (53 to 62 atoms): 1,871 to 3,601 s each on 32 vCPUs (AMD EPYC).", "relaxation of the likeliest forms by B3LYP-D4 in C-PCM water, in PySCF, 2 runs (17 to 23 atoms): 128 to 1,049 s each on 8 vCPUs (Intel Xeon).", "relaxation with outer waters by B3LYP-D4 in C-PCM water, in PySCF, 2 runs (53 to 59 atoms): 940 to 1,405 s each on 16 vCPUs (AMD EPYC).", "relaxation by B3LYP-D4 in C-PCM water, in PySCF (2 atoms): 17 s on 4 vCPUs (AMD EPYC)."]}